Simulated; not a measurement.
{"formula": "LuTaO4", "space_group": "I4_1/a", "property": "electric field gradients and quadrupole couplings", "method": {"name": "r²SCAN", "program": "dft", "known_error": "In our tests on 74 crystals, 83 quadrupole couplings of various elements lay typically 10% from the measured ones, and within 25% four times in five, though small ones can be far off."}, "notes": ["The gradients are for atoms at rest. Vzz is the tensor's principal value of largest size. A coupling is the size of eQVzz/h, for the isotope's tabulated quadrupole moment Q (Stone, IAEA, INDC(NDS)-0833, 2021).", "Spin–orbit coupling is left out, which can move the gradients at and beside Lu and Ta. In our tests it moved some heavy elements' by next to nothing, and Bi's in Bi₂Se₃ by over half.", "The remaining notes are on the crystal's structure and ground state.", "In a wide-gap oxide of Ti, V, Nb, Ta, Mo or W, the gap in r²SCAN is typically 0 to 15% below the measured edge of absorption, by our tests."], "values": {"sites": {"Lu": {"Vzz_1e21_V_per_m2": -2.68, "asymmetry": 0.0, "isotope": "175Lu", "quadrupole_coupling_size_MHz": 226, "highest_NQR_line_MHz": 48.4}, "Ta": {"Vzz_1e21_V_per_m2": 22.2, "asymmetry": 0.0, "isotope": "181Ta", "quadrupole_coupling_size_MHz": 1700, "highest_NQR_line_MHz": 364}, "O": {"Vzz_1e21_V_per_m2": 1.41, "asymmetry": 0.11, "Vzz_axis": "at 14° to its shortest bond (to Ta)", "isotope": "17O", "quadrupole_coupling_size_MHz": 0.87, "highest_NQR_line_MHz": 0.26}}}, "structure": {"origin_choice": 2, "cell": {"a": 5.134, "c": 10.794}, "sites": [["Lu", "4a", 0, 0.25, 0.125], ["Ta", "4b", 0, 0.25, 0.625], ["O", "16f", 0.1848, 0.0007, 0.2834]], "relaxed_in": "r²SCAN", "starting_structure": "a guess, made by putting other elements into another crystal's structure, and relaxing or resizing it with learned potentials"}, "ground_state": {"method": "r²SCAN", "program": "dft", "energy_above_hull_meV_per_atom": 14, "magnetic_order": "none"}, "notes_on_the_results": {"notes": ["Among the atoms of O, Vzz lies along 4 different directions.", "By Löwdin's projections, O's p orbital along the axis of Vzz holds 1.61 electrons, and the two across it 1.68 each on average. These counts move charge from anions to cations, so they compare only between sites with like neighbours, and to about 0.03 electron. In our tests an imbalance of under 0.2 electron followed the gradient poorly.", "The remaining notes are on the crystal's structure and ground state.", "The crystal lies 14 meV per atom above another structure of this formula, one from the Materials Project in space group P2/c."]}, "run_times": {"this_property": ["r²SCAN single point with electric field gradients (12 atoms, 256 k-points): 11 s on 4 vCPUs (AMD EPYC).", "r²SCAN single point (12 atoms, 256 k-points): 13 s on 4 vCPUs (AMD EPYC).", "Together these used 96 vCPU-seconds."]}}